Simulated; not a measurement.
{"formula": "CuMoF6", "space_group": "P-1", "property": "refractive index and optical absorption", "method": {"name": "r²SCAN+U by independent particles, moved to HSE06's gap, without excitons, local fields, phonons or spin–orbit coupling", "program": "dft", "known_error": "We have no test on magnets, and in our tests on 54 other crystals with direct gaps over 1.2 eV, it missed the refractive index measured below the gap by 3% on average."}, "notes": ["The onsets share the error of HSE06's gap. In our tests on 44 magnetic insulators of 3d metals, HSE06 missed the measured gap, mostly an edge of absorption, by 0.7 eV on average, and was usually too wide.", "Coordinates of k are in the reciprocal axes of the conventional cell.", "The remaining notes are on the crystal's structure and ground state.", "The gap in r²SCAN+U may be too narrow, but a U on Mo or W can also open a gap in a crystal that is really a metal.", "r²SCAN+U can choose the wrong magnetic order, or give one to a crystal that really has none.", "With a U, an order of the d orbitals can distort a crystal far more than it really does."], "caution": "Some of these results are doubtful; see the notes after them.", "structure": {"cell": {"a": 4.939, "b": 5.073, "c": 5.444, "alpha": 62.46, "beta": 88.77, "gamma": 61.74}, "sites": [["Cu", "1a", 0, 0, 0], ["Mo", "1f", 0.5, 0, 0.5], ["F", "2i", 0.1238, 0.1222, 0.2602], ["F", "2i", 0.2404, 0.1439, 0.7558], ["F", "2i", 0.4115, 0.4669, 0.2615]], "relaxed_in": "r²SCAN+U (U = 2.7 eV on Mo)", "starting_structure": "a calculated one from the Materials Project"}, "values": {"refractive_index_at_long_wavelengths": 1.75, "electronic_permittivity": 3.08, "refractive_index_at_589_nm": 1.99, "refractive_index_at_589_nm_by_polarisation": {"nearly perpendicular to the ac plane": 1.78, "at 40° from a": 1.92, "at 41° from c": 2.25}, "birefringence_at_long_wavelengths": 0.136, "birefringence_at_589_nm": 0.466, "abbe_number": null, "onset_of_direct_absorption_at_1_per_μm_eV": 2.25, "onset_above_band_gap_eV": 0.07, "onset_of_direct_absorption_at_10_per_μm_eV": 2.39, "direct_absorption_at_589_nm_per_μm": 0, "efficiency_of_an_ideal_solar_cell_0.5_μm_thick_by_direct_absorption_percent": 16.7}, "ground_state": {"method": "r²SCAN+U", "program": "dft", "energy_above_hull_meV_per_atom": 0, "magnetic_order": "ferrimagnetic"}, "notes_on_the_results": {"notes": ["Every transition is moved up by 1.26 eV, which makes the least direct gap 2.25 eV, as in HSE06. The band gap in HSE06 is 2.18 eV, and without phonons nothing is absorbed between the two.", "The transition across r²SCAN+U's least direct gap, at a point near k = (0.32, 0.44, 0.66), is weak: its Kane energy 2|p|²/m is 0.05 eV, as a mean over polarisations. No transition at that point up to 3.0 eV higher has a mean Kane energy of 1 eV.", "Some polarisation reaches 1 per μm at 2.25 eV, and at 2.40 eV all of them do, a spread of 0.15 eV. The first polarisation lies at 39° from c and the last at 20° from b, 83° apart.", "Up to 9 eV, the mean ε₂, smoothed by 0.1 eV, has 7 peaks, of which the lowest in energy and the most prominent are 2.4 at 2.9 eV, 2.2 at 6.9 eV, 1.8 at 7.9 eV and 2.5 at 8.7 eV.", "The mean index rises by 0.0143 from 656 to 486 nm, for an Abbe number of 69.4, which doesn't count, since the crystal absorbs at or near those wavelengths.", "Sunlight (AM1.5G) offers 11.0 mA/cm² above the band gap of 2.18 eV, of which a film 500 nm thick on a mirror, with no reflection at its front, absorbs 9.7 by direct transitions. With only the radiative loss of a perfect absorber with that gap, a film's efficiency would be 16.7%. That is as uncertain as the absorption near the edge.", "The shift exceeds the gap that it corrects, so the strength of the absorption near the edge is uncertain. Where that absorption is strong, the index is uncertain too, even at long wavelengths. In a magnet one shift for all transitions is crude, and those within an ion's own shell, which colour many such crystals, are missing.", "The remaining notes are on the crystal's structure and ground state.", "The crystal's relaxation began in space group R-3 with 8 atoms in the primitive cell, and didn't keep that symmetry."]}, "run_times": {"this_property": ["HSE06 single point with band energies (8 atoms, 80 k-points, bands at 8 k-points, spin-polarised): 39 s on 16 vCPUs (Intel Xeon).", "r²SCAN+U single point with independent-particle optics (8 atoms, 384 k-points, 192-point k-mesh for the optics, 67 bands, k·p interpolation between the k-points, spin-polarised): 74 s on 16 vCPUs (Intel Xeon).", "r²SCAN+U single point with independent-particle optics (8 atoms, 384 k-points, 1 k-point for the optics, 16 empty bands, spin-polarised): 80 s on 16 vCPUs (Intel Xeon).", "Together these used 51 vCPU-minutes."]}}